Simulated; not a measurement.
{"formula": "Y2MgRh4P3", "space_group": "P-4m2", "property": "relaxed structure and formation energy", "method": {"name": "r²SCAN", "program": "dft", "known_error": "On compounds other than oxides and halides in our tests, it missed measured formation enthalpies by 0.06 eV per atom and volumes by 1.6% on average. Its competing phases and elements may have used any of our builds. Put on one zero, their energies agreed within 0.13 meV per atom in nine of ten, but about one magnetic run in fifty ended in another state."}, "notes": ["A learned potential took the relaxation's first steps, and DFT finished it. No distortion of lower symmetry was looked for, except any that an order of spins or orbitals brings, so the crystal may be unstable against one.", "The hull is built from a list of measured and predicted phases of these elements, in the same method. Most of those were relaxed by a learned potential and then loosely by DFT, which in a few left the potential's cell as it was.", "In our tests the cohesive energies of 22 transition metals missed by 0.4 eV per atom on average, and a compound carries its elements' errors in proportion.", "The states at the Fermi level are averaged over about 0.1 eV.", "A label such as Rh1 counts that element's sites, in the structure's order.", "Our list of phases has no other structure of this formula, so none was compared."], "structure": {"cell": {"a": 3.922, "c": 10.641}, "sites": [["Y", "2g", 0, 0.5, 0.2612], ["Mg", "1a", 0, 0, 0], ["Rh", "1c", 0.5, 0.5, 0.5], ["Rh", "1d", 0, 0, 0.5], ["Rh", "2g", 0, 0.5, 0.8429], ["P", "1b", 0.5, 0.5, 0], ["P", "2g", 0, 0.5, 0.6305]], "relaxed_in": "r²SCAN", "before_relaxation": {"source": "a calculated one from the Alexandria database", "space_group": "P-4m2", "cell": {"a": 3.944, "c": 10.714}, "sites": [["Y", "2g", 0, 0.5, 0.2623], ["Mg", "1a", 0, 0, 0], ["Rh", "1c", 0.5, 0.5, 0.5], ["Rh", "1d", 0, 0, 0.5], ["Rh", "2g", 0, 0.5, 0.8438], ["P", "1b", 0.5, 0.5, 0], ["P", "2g", 0, 0.5, 0.6309]]}}, "values": {"formation_energy_eV_per_atom": -1.123, "energy_above_hull_meV_per_atom": 56, "cohesive_energy_eV_per_atom": 5.31, "band_gap_eV": 0.0, "states_at_fermi_level_per_eV_per_atom": 0.36, "unenhanced_sommerfeld_coefficient_mJ_per_K2_per_mol_of_atoms": 0.85, "density_g_per_cm3": 7.17, "volume_Å3_per_atom": 16.36, "magnetic_order": "none", "dimensions_of_bonding": 3, "is_polar": false, "nearest_neighbours_Å": {"Rh–P": 2.26, "Mg–Rh": 2.58, "Y–Rh": 2.99}, "neighbours": {"Y": "8 Rh (4 at 2.99 and 4 at 3.21 Å), 6 P (4 at 3.00 and 2 at 3.40 Å) and 2 Mg at 3.40 Å [YP₆ trigonal prism; 1 more P at 3.93 Å]", "Mg": "4 Rh at 2.58 Å, 4 P at 2.77 Å and 4 Y at 3.40 Å", "Rh1 and Rh2": "4 P at 2.40 Å, 4 Rh at 2.77 Å and 4 Y at 3.21 Å [RhP₄ tetrahedron]", "Rh3": "3 P (1 at 2.26 and 2 at 2.58 Å), 2 Mg at 2.58 Å and 4 Y at 2.99 Å", "P1": "4 Rh at 2.58 Å, 4 Mg at 2.77 Å and 4 Y at 3.40 Å [distorted PRh₄Mg₄Y₄ cuboctahedron]", "P2": "5 Rh (1 at 2.26 and 4 at 2.40 Å) and 4 Y at 3.00 Å"}, "shortest_distances_of_other_pairs_Å": {"Y–Y": 3.92, "Mg–Mg": 3.92}, "lowest_mixture_of_other_formulas": [{"formula": "YRh3P2", "space_group": "Pmmn", "share_of_atoms": 0.48, "formation_energy_eV_per_atom": -1.174, "structure_is_by_analogy": true}, {"formula": "Mg5Rh6P", "space_group": "Immm", "share_of_atoms": 0.24, "formation_energy_eV_per_atom": -0.612, "structure_is_from": "Alexandria"}, {"formula": "YP", "space_group": "Fm-3m", "share_of_atoms": 0.2, "formation_energy_eV_per_atom": -1.872, "structure_is_from": "the Materials Project"}, {"formula": "YRh2P", "space_group": "Cmcm", "share_of_atoms": 0.08, "formation_energy_eV_per_atom": -1.176, "structure_is_by_analogy": true}], "energy_above_that_mixture_meV_per_atom": 56}, "notes_on_the_results": {"notes": ["Through its 6 P, Y shares faces with 2 Y, edges with 2 Y, 2 Mg and 9 Rh, and corners with 8 Y (Y–P–Y 132 to 135°), 4 Mg and 10 Rh. Through its 4 P, Mg shares edges with 4 Y, 4 Mg and 4 Rh, and corners with 8 Y, 4 Mg (Mg–P–Mg 180°) and 8 Rh. Through their 4 P, Rh1 and Rh2 each share edges with 4 Y and 4 Rh, and corners with 8 Y and 8 Rh (Rh–P–Rh 109 to 125°). Through its 3 P, Rh3 shares edges with 5 Y and 2 Mg, and corners with 2 Y, 4 Mg and 10 Rh (Rh–P–Rh 99 to 125°).", "The formation energy is relative to hcp Y (ferromagnetic in r²SCAN, unlike the real metal; the moments lower that metal by about 40 meV per Y atom), hcp Mg, fcc Rh and black P (measured enthalpies usually start from red P or else from white P, which lies higher).", "No lower state came from starting with parallel spins."]}, "run_times": {"relaxation_and_ground_state": ["The learned potential PET-MAD, first guess at the structure, which DFT may not use (10 atoms): 9 s on 4 vCPUs (AMD EPYC).", "r²SCAN single point, 5 runs (10 atoms): from 10 s (196 k-points, light settings) to 21 s (196 k-points, spin-polarised, light settings) on 4 vCPUs (AMD EPYC), summing to 84 s.", "r²SCAN relaxation (10 atoms, 256 k-points, 5 steps): 11 s on 16 vCPUs (AMD EPYC).", "r²SCAN single point with band energies (10 atoms, 294 k-points, bands at 149 k-points): 11 s on 16 vCPUs (AMD EPYC).", "Together these used 12 vCPU-minutes."]}}